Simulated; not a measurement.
{"material": "amorphous Al₀.₆Si₀.₄O₁.₇ on InGaP₂", "family": "amorphous insulators on silicon, germanium and other cubic channels", "design": {"channel": "InGaP2", "host": "Al", "guest": "Si", "share": 0.4, "nitrogen": 0}, "what": "one periodic stack of amorphous Al₀.₆Si₀.₄O₁.₇ and InGaP₂(001), with two interfaces", "formula": "Al34Ga24In24O109P40Si23", "method": "A stack is periodic, with two abrupt interfaces on InGaP₂(001), and has no native oxide, interlayer, hydrogen or fixed charge. Both of the channel's faces end in Ga and In. The insulator has just enough extra anions to take the electrons of the faces' cut bonds. The channel is an unstrained, ordered cell of eight atoms, and not a random alloy. The insulator was melted and quenched between the faces by the learned potential PET-MAD, with every mass set to 25 u, under restraints that keep the channel whole, its back bonds free of anions, the anions apart and the film unpolarised. Then r²SCAN relaxed it for up to about eight steps at one k-point, with the channel's inner planes held, and lined up the two sides by the potentials at their atoms. The insulator's edges are medians over 6 cells of the glass alone, which PET-MAD quenched and r²SCAN relaxed. They are from PBE0 with 1/ε∞ of exact exchange, in one snapshot of PET-MAD's zero-point and 300 K vibrations. The channel's edges are HSE06's at r²SCAN's lattice, with the valence edge raised as spin–orbit coupling raises r²SCAN's. The code is our DFT code, but for the channel's lattice and spin–orbit shift and the glass's ε∞, which are VASP's.", "check_against_measurements": {"summary": "This method failed its check, against internal photoemission from one group on 12 channels and photoemission from seven groups on silicon. Between channels, a change in the insulator's conduction edge over the channel's valence edge was 0.68 eV off (root mean square), where 0.5 was allowed and predicting no change gives 0.70. A change of insulator was 0.69 eV off for electrons, against 0.64, and 0.87 for holes, against 0.92. Without silica, both were about twice as far off as predicting no change. Against internal photoemission, the conduction edges of insulators other than silica lay 0.5 eV too low on silicon, on average, and 0.5 eV too high on germanium. Barriers for holes were 0.7 eV too high on average, and Al₂O₃'s and HfO₂'s on silicon 0.9 to 2.3 eV too high. Nine of the alloy channels weren't compared, SiGe among them. The channel's gap, which the barrier for electrons subtracts, is unchecked, as are the density, the permittivity and the bonds.", "properties": {}}, "caveats": ["The potential feels no long-range field, and it sets where the ions near the interface end up, and so the interface's dipole. Melting eight pairs again in r²SCAN moved their mean barriers by up to 0.7 eV, and the standard errors leave that out.", "A stack has a gap if r²SCAN gives it over 0.3 eV at its one k-point. The others are averaged in, and the mean is unsound if they are the majority.", "By our own rule, a cell is partly crystallised if its cations' strongest Bragg peak is over half a perfect crystal's. Glassy ones have 0.15 to 0.4 of it, and some lie between.", "The hybrid's gaps of these glasses can miss those of real films by about 2 eV either way. Silica's is 9.9 eV against a measured 8.9 (Afanas'ev and Stesmans, 2000)."], "this_stack": {"electron_barrier_ev": 2.348, "hole_barrier_ev": 4.049, "r2scan_gap_at_one_k_point_ev": 2.049}, "mean_of_all_stacks": {"electron_barrier_ev": 2.999, "hole_barrier_ev": 3.4, "percent_with_a_gap": 100.0}, "partly_crystallised": false, "strongest_bragg_peak_of_the_cations": 0.161, "mean_atom_of_the_channel_faces": {"bonds_to_insulator_anions": 2.125, "bonds_to_insulator_cations": 0.25, "bonds_along_the_face": 0.0, "share_with_under_four_bonds": 0.0}, "largest_force_left_ev_angstrom": 0.12, "quench_ps": 13.8, "structure_from_learned_potential": {"lattice_angstrom": [[11.355, 0.0, 0.0], [0.0, 11.355, 0.0], [0.0, 0.0, 32.957]], "sites_fractional": [["Ga", 0.036, 0.0465, 0.4291], ["In", 0.2544, 0.2648, 0.4334], ["Ga", 0.0104, 0.5146, 0.4174], ["In", 0.2575, 0.7598, 0.4172], ["Ga", 0.5442, 0.0338, 0.4278], ["In", 0.7814, 0.2597, 0.4432], ["Ga", 0.4955, 0.4756, 0.4251], ["In", 0.7501, 0.7631, 0.4341], ["P", 0.12, 0.3724, 0.3849], ["P", 0.394, 0.1356, 0.3916], ["P", 0.1127, 0.895, 0.386], ["P", 0.4007, 0.6214, 0.385], ["P", 0.6276, 0.3586, 0.3901], ["P", 0.8941, 0.144, 0.3888], ["P", 0.6326, 0.8896, 0.3852], ["P", 0.8667, 0.6293, 0.385], ["Ga", 0.0033, 0.2541, 0.3427], ["In", 0.26, 0.0093, 0.345], ["Ga", 0.9963, 0.7543, 0.3454], ["In", 0.2551, 0.5044, 0.3439], ["Ga", 0.504, 0.2528, 0.3448], ["In", 0.766, 0.0142, 0.3439], ["Ga", 0.5094, 0.7564, 0.3446], ["In", 0.7417, 0.494, 0.344], ["P", 0.1144, 0.125, 0.3015], ["P", 0.3856, 0.375, 0.3015], ["P", 0.1144, 0.625, 0.3015], ["P", 0.3856, 0.875, 0.3015], ["P", 0.6144, 0.125, 0.3015], ["P", 0.8856, 0.375, 0.3015], ["P", 0.6144, 0.625, 0.3015], ["P", 0.8856, 0.875, 0.3015], ["Ga", 0.0, 0.0, 0.2584], ["In", 0.25, 0.25, 0.2584], ["Ga", 0.0, 0.5, 0.2584], ["In", 0.25, 0.75, 0.2584], ["Ga", 0.5, 0.0, 0.2584], ["In", 0.75, 0.25, 0.2584], ["Ga", 0.5, 0.5, 0.2584], ["In", 0.75, 0.75, 0.2584], ["P", 0.1144, 0.375, 0.2153], ["P", 0.3856, 0.125, 0.2153], ["P", 0.1144, 0.875, 0.2153], ["P", 0.3856, 0.625, 0.2153], ["P", 0.6144, 0.375, 0.2153], ["P", 0.8856, 0.125, 0.2153], ["P", 0.6144, 0.875, 0.2153], ["P", 0.8856, 0.625, 0.2153], ["Ga", 0.0, 0.25, 0.1723], ["In", 0.25, 0.0, 0.1723], ["Ga", 0.0, 0.75, 0.1723], ["In", 0.25, 0.5, 0.1723], ["Ga", 0.5, 0.25, 0.1723], ["In", 0.75, 0.0, 0.1723], ["Ga", 0.5, 0.75, 0.1723], ["In", 0.75, 0.5, 0.1723], ["P", 0.1144, 0.125, 0.1292], ["P", 0.3856, 0.375, 0.1292], ["P", 0.1144, 0.625, 0.1292], ["P", 0.3856, 0.875, 0.1292], ["P", 0.6144, 0.125, 0.1292], ["P", 0.8856, 0.375, 0.1292], ["P", 0.6144, 0.625, 0.1292], ["P", 0.8856, 0.875, 0.1292], ["Ga", 0.9993, 0.997, 0.0865], ["In", 0.2502, 0.254, 0.0863], ["Ga", 0.9999, 0.5028, 0.084], ["In", 0.2484, 0.7456, 0.0844], ["Ga", 0.5031, 0.004, 0.0888], ["In", 0.7574, 0.2407, 0.0857], ["Ga", 0.5015, 0.5001, 0.0843], ["In", 0.7561, 0.7439, 0.0838], ["P", 0.1199, 0.3795, 0.0418], ["P", 0.401, 0.1348, 0.0461], ["P", 0.1044, 0.8697, 0.0434], ["P", 0.3846, 0.6262, 0.0383], ["P", 0.6251, 0.3702, 0.0454], ["P", 0.8922, 0.1184, 0.0401], ["P", 0.6225, 0.8909, 0.0467], ["P", 0.8976, 0.6291, 0.0374], ["Ga", 0.0319, 0.2289, 0.0019], ["In", 0.2502, 0.0074, 0.0163], ["Ga", 0.9942, 0.7747, 0.9868], ["In", 0.2609, 0.485, 0.993], ["Ga", 0.5004, 0.2709, 0.001], ["In", 0.7728, 0.9778, 0.9959], ["Ga", 0.4865, 0.7898, 0.0079], ["In", 0.7653, 0.4876, 0.0005], ["O", 0.7897, 0.5573, 0.5329], ["O", 0.1356, 0.7425, 0.6268], ["O", 0.1699, 0.3158, 0.5161], ["O", 0.0201, 0.3155, 0.6816], ["O", 0.1712, 0.1448, 0.9848], ["Si", 0.7812, 0.4295, 0.7432], ["O", 0.1237, 0.8409, 0.7701], ["O", 0.1519, 0.1524, 0.7111], ["O", 0.4347, 0.7558, 0.8335], ["O", 0.6468, 0.3607, 0.827], ["Si", 0.8324, 0.84, 0.628], ["O", 0.1645, 0.4027, 0.8613], ["O", 0.6019, 0.7369, 0.469], ["Si", 0.4822, 0.3468, 0.5646], ["Al", 0.3802, 0.2099, 0.7711], ["O", 0.4591, 0.5201, 0.6993], ["O", 0.8904, 0.295, 0.6136], ["O", 0.5351, 0.9601, 0.4816], ["O", 0.7633, 0.2923, 0.7527], ["Si", 0.3885, 0.3913, 0.6973], ["O", 0.3481, 0.0897, 0.7425], ["Al", 0.2015, 0.4055, 0.5582], ["O", 0.2072, 0.6889, 0.8404], ["O", 0.8736, 0.3554, 0.9768], ["Al", 0.6677, 0.0199, 0.5018], ["Al", 0.4284, 0.9913, 0.642], ["O", 0.0736, 0.8553, 0.8657], ["O", 0.421, 0.9978, 0.5831], ["O", 0.3565, 0.8409, 0.7666], ["Si", 0.5232, 0.0993, 0.5743], ["Si", 0.5417, 0.4368, 0.8448], ["Si", 0.3816, 0.8829, 0.8129], ["O", 0.4799, 0.3542, 0.613], ["Si", 0.275, 0.7274, 0.5142], ["O", 0.5453, 0.1375, 0.6224], ["O", 0.7465, 0.1034, 0.788], ["Si", 0.5958, 0.6297, 0.9468], ["O", 0.4897, 0.9725, 0.8183], ["O", 0.8045, 0.5339, 0.6238], ["O", 0.1778, 0.771, 0.4808], ["O", 0.5975, 0.4049, 0.5469], ["Si", 0.0902, 0.4543, 0.9016], ["O", 0.3956, 0.3707, 0.9736], ["Si", 0.4905, 0.8233, 0.4735], ["Si", 0.4944, 0.1033, 0.8391], ["Al", 0.8987, 0.4396, 0.5041], ["Si", 0.9161, 0.8977, 0.4955], ["O", 0.034, 0.1111, 0.6452], ["Al", 0.4954, 0.6346, 0.8079], ["O", 0.2177, 0.9973, 0.9223], ["O", 0.5358, 0.2198, 0.9452], ["O", 0.4665, 0.2098, 0.5506], ["Al", 0.3028, 0.4198, 0.7888], ["O", 0.7735, 0.76, 0.5926], ["Al", 0.3269, 0.8949, 0.9344], ["O", 0.2855, 0.5904, 0.5045], ["O", 0.3645, 0.4114, 0.546], ["O", 0.9908, 0.662, 0.5809], ["O", 0.3669, 0.8862, 0.9851], ["O", 0.2232, 0.9268, 0.7032], ["O", 0.9616, 0.3903, 0.9021], ["O", 0.16, 0.4615, 0.943], ["O", 0.6433, 0.4716, 0.7455], ["Al", 0.6145, 0.8809, 0.9213], ["O", 0.9235, 0.1256, 0.7172], ["O", 0.8246, 0.6157, 0.8445], ["O", 0.3255, 0.0888, 0.6608], ["Si", 0.6667, 0.9743, 0.6852], ["O", 0.5154, 0.1907, 0.7973], ["Si", 0.8731, 0.6214, 0.7997], ["Al", 0.0461, 0.6902, 0.468], ["Si", 0.8981, 0.2978, 0.9324], ["O", 0.6684, 0.6528, 0.6975], ["O", 0.1905, 0.5444, 0.5811], ["Al", 0.0278, 0.0482, 0.5993], ["Al", 0.0598, 0.819, 0.5781], ["O", 0.7837, 0.2342, 0.9149], ["O", 0.5948, 0.7729, 0.9623], ["O", 0.0671, 0.5858, 0.8828], ["O", 0.6654, 0.1208, 0.4598], ["Al", 0.1381, 0.7262, 0.8968], ["O", 0.2894, 0.767, 0.9073], ["Al", 0.0588, 0.2139, 0.5026], ["Al", 0.8045, 0.6125, 0.6706], ["O", 0.2712, 0.4014, 0.6718], ["O", 0.1275, 0.3291, 0.6017], ["O", 0.2722, 0.255, 0.9141], ["Si", 0.264, 0.0709, 0.704], ["Al", 0.6627, 0.4895, 0.5097], ["Al", 0.8166, 0.3873, 0.6461], ["O", 0.4081, 0.8511, 0.4349], ["O", 0.8718, 0.7468, 0.6636], ["O", 0.8646, 0.4949, 0.7753], ["O", 0.0107, 0.1673, 0.5589], ["O", 0.3353, 0.8616, 0.6321], ["O", 0.4633, 0.8974, 0.9077], ["Al", 0.7864, 0.1361, 0.7385], ["O", 0.5299, 0.5168, 0.4811], ["Al", 0.1604, 0.1505, 0.93], ["Si", 0.234, 0.8243, 0.7414], ["O", 0.6836, 0.1079, 0.6996], ["Al", 0.1028, 0.7822, 0.8179], ["O", 0.266, 0.9322, 0.8336], ["O", 0.0077, 0.2052, 0.9437], ["Al", 0.2439, 0.2423, 0.8592], ["Si", 0.9939, 0.2996, 0.582], ["Si", 0.097, 0.6084, 0.6102], ["Al", 0.2316, 0.799, 0.6646], ["Al", 0.1667, 0.9826, 0.8702], ["O", 0.5954, 0.5533, 0.987], ["Al", 0.7103, 0.6516, 0.8744], ["O", 0.9689, 0.0215, 0.4795], ["O", 0.5917, 0.5761, 0.8457], ["O", 0.7752, 0.9127, 0.4978], ["O", 0.1893, 0.5101, 0.7849], ["O", 0.1118, 0.6407, 0.422], ["O", 0.2297, 0.7803, 0.557], ["Al", 0.6752, 0.2304, 0.8006], ["Si", 0.0249, 0.1741, 0.689], ["Al", 0.3844, 0.4791, 0.4974], ["O", 0.3673, 0.3521, 0.7448], ["Si", 0.5712, 0.5712, 0.7225], ["O", 0.0574, 0.5268, 0.6468], ["Al", 0.2903, 0.9046, 0.5832], ["O", 0.9729, 0.4059, 0.5504], ["Si", 0.555, 0.2708, 0.6446], ["O", 0.6764, 0.0119, 0.94], ["O", 0.6461, 0.7891, 0.8808], ["O", 0.9362, 0.2901, 0.4821], ["Al", 0.8332, 0.6234, 0.5792], ["O", 0.3741, 0.1418, 0.8591], ["O", 0.1363, 0.1478, 0.4593], ["O", 0.6095, 0.1275, 0.8661], ["O", 0.8665, 0.8516, 0.9692], ["O", 0.4055, 0.7864, 0.5114], ["O", 0.2828, 0.2758, 0.8072], ["O", 0.8245, 0.4683, 0.6962], ["O", 0.095, 0.738, 0.9479], ["O", 0.2435, 0.7178, 0.7089], ["O", 0.7146, 0.5922, 0.9229], ["O", 0.3659, 0.3977, 0.4524], ["O", 0.5502, 0.6742, 0.7587], ["Al", 0.6906, 0.7586, 0.7416], ["O", 0.4366, 0.4862, 0.8096], ["O", 0.6376, 0.0563, 0.5513], ["O", 0.7005, 0.8944, 0.7238], ["Al", 0.4149, 0.308, 0.9246], ["O", 0.753, 0.944, 0.6462], ["O", 0.5368, 0.9365, 0.671], ["Al", 0.1301, 0.5565, 0.8304], ["O", 0.9489, 0.9076, 0.6067], ["O", 0.9272, 0.7921, 0.46], ["Al", 0.4361, 0.7481, 0.8888], ["O", 0.4772, 0.2849, 0.6851], ["O", 0.131, 0.1342, 0.8715], ["O", 0.9916, 0.8413, 0.5308], ["O", 0.7589, 0.4179, 0.4761], ["O", 0.6825, 0.3205, 0.6505], ["Al", 0.6546, 0.1534, 0.9165], ["O", 0.1486, 0.9642, 0.5828], ["O", 0.0118, 0.6542, 0.8054], ["O", 0.4718, 0.3844, 0.8824], ["O", 0.8012, 0.7129, 0.7718], ["O", 0.9846, 0.545, 0.4754], ["Al", 0.1274, 0.3915, 0.655], ["O", 0.4813, 0.6275, 0.9174]]}, "structure_after_r2scan": {"lattice_angstrom": [[11.355, 0.0, 0.0], [0.0, 11.355, 0.0], [0.0, 0.0, 32.957]], "sites_fractional": [["Ga", 0.0362, 0.0382, 0.4303], ["In", 0.2507, 0.2589, 0.4311], ["Ga", 0.0079, 0.5187, 0.4231], ["In", 0.2521, 0.7538, 0.4205], ["Ga", 0.5426, 0.0281, 0.4299], ["In", 0.7764, 0.2532, 0.4436], ["Ga", 0.4885, 0.4722, 0.4258], ["In", 0.7457, 0.7521, 0.4308], ["P", 0.1124, 0.375, 0.387], ["P", 0.3946, 0.1309, 0.3921], ["P", 0.1124, 0.89, 0.3865], ["P", 0.395, 0.6185, 0.3857], ["P", 0.6232, 0.3555, 0.3911], ["P", 0.893, 0.138, 0.3903], ["P", 0.628, 0.8871, 0.3856], ["P", 0.8675, 0.623, 0.3849], ["Ga", 0.0008, 0.2523, 0.3436], ["In", 0.2581, 0.0068, 0.3454], ["Ga", 0.9956, 0.7523, 0.3454], ["In", 0.2508, 0.5003, 0.3441], ["Ga", 0.5024, 0.2507, 0.3448], ["In", 0.7632, 0.0114, 0.3442], ["Ga", 0.5054, 0.7537, 0.3448], ["In", 0.7389, 0.4897, 0.344], ["P", 0.1144, 0.125, 0.3015], ["P", 0.3856, 0.375, 0.3015], ["P", 0.1144, 0.625, 0.3015], ["P", 0.3856, 0.875, 0.3015], ["P", 0.6144, 0.125, 0.3015], ["P", 0.8856, 0.375, 0.3015], ["P", 0.6144, 0.625, 0.3015], ["P", 0.8856, 0.875, 0.3015], ["Ga", 0.0, 0.0, 0.2584], ["In", 0.25, 0.25, 0.2584], ["Ga", 0.0, 0.5, 0.2584], ["In", 0.25, 0.75, 0.2584], ["Ga", 0.5, 0.0, 0.2584], ["In", 0.75, 0.25, 0.2584], ["Ga", 0.5, 0.5, 0.2584], ["In", 0.75, 0.75, 0.2584], ["P", 0.1144, 0.375, 0.2153], ["P", 0.3856, 0.125, 0.2153], ["P", 0.1144, 0.875, 0.2153], ["P", 0.3856, 0.625, 0.2153], ["P", 0.6144, 0.375, 0.2153], ["P", 0.8856, 0.125, 0.2153], ["P", 0.6144, 0.875, 0.2153], ["P", 0.8856, 0.625, 0.2153], ["Ga", 0.0, 0.25, 0.1723], ["In", 0.25, 0.0, 0.1723], ["Ga", 0.0, 0.75, 0.1723], ["In", 0.25, 0.5, 0.1723], ["Ga", 0.5, 0.25, 0.1723], ["In", 0.75, 0.0, 0.1723], ["Ga", 0.5, 0.75, 0.1723], ["In", 0.75, 0.5, 0.1723], ["P", 0.1144, 0.125, 0.1292], ["P", 0.3856, 0.375, 0.1292], ["P", 0.1144, 0.625, 0.1292], ["P", 0.3856, 0.875, 0.1292], ["P", 0.6144, 0.125, 0.1292], ["P", 0.8856, 0.375, 0.1292], ["P", 0.6144, 0.625, 0.1292], ["P", 0.8856, 0.875, 0.1292], ["Ga", 0.9985, 0.9962, 0.0864], ["In", 0.2494, 0.2539, 0.0866], ["Ga", 0.9982, 0.5011, 0.0847], ["In", 0.2491, 0.7448, 0.0845], ["Ga", 0.503, 0.0027, 0.0889], ["In", 0.7575, 0.2398, 0.0859], ["Ga", 0.4997, 0.4996, 0.0841], ["In", 0.7542, 0.7439, 0.0844], ["P", 0.1133, 0.375, 0.0426], ["P", 0.3978, 0.1319, 0.0466], ["P", 0.1011, 0.8651, 0.0441], ["P", 0.379, 0.6203, 0.0377], ["P", 0.6194, 0.3652, 0.0461], ["P", 0.8861, 0.1127, 0.0401], ["P", 0.6176, 0.8852, 0.0465], ["P", 0.8878, 0.6208, 0.0386], ["Ga", 0.027, 0.2223, 0.0028], ["In", 0.2472, 0.0033, 0.0174], ["Ga", 0.9816, 0.7613, 0.9919], ["In", 0.248, 0.4795, 0.9925], ["Ga", 0.4922, 0.2679, 0.0016], ["In", 0.7633, 0.9712, 0.9955], ["Ga", 0.4828, 0.7811, 0.0079], ["In", 0.7555, 0.48, 0.9999], ["O", 0.7732, 0.5443, 0.5351], ["O", 0.1226, 0.7267, 0.6279], ["O", 0.1535, 0.2978, 0.5204], ["O", 0.0235, 0.2942, 0.6862], ["O", 0.1659, 0.1391, 0.9857], ["Si", 0.7755, 0.413, 0.743], ["O", 0.1165, 0.814, 0.7729], ["O", 0.1363, 0.1222, 0.7172], ["O", 0.4236, 0.7365, 0.8353], ["O", 0.6383, 0.3428, 0.828], ["Si", 0.8209, 0.8261, 0.6277], ["O", 0.1477, 0.3876, 0.863], ["O", 0.6078, 0.7346, 0.4714], ["Si", 0.4653, 0.3345, 0.5637], ["Al", 0.3659, 0.1938, 0.7731], ["O", 0.4504, 0.5073, 0.7032], ["O", 0.8852, 0.28, 0.6188], ["O", 0.5343, 0.953, 0.4838], ["O", 0.7519, 0.2767, 0.7526], ["Si", 0.3763, 0.3805, 0.6991], ["O", 0.3355, 0.0686, 0.7469], ["Al", 0.19, 0.3905, 0.56], ["O", 0.2011, 0.6667, 0.8469], ["O", 0.863, 0.3449, 0.9774], ["Al", 0.6624, 0.0184, 0.5053], ["Al", 0.4155, 0.9798, 0.6437], ["O", 0.0635, 0.8362, 0.8696], ["O", 0.4046, 0.9849, 0.5847], ["O", 0.3468, 0.8157, 0.7679], ["Si", 0.5022, 0.089, 0.5753], ["Si", 0.5347, 0.4217, 0.8454], ["Si", 0.3708, 0.8624, 0.8138], ["O", 0.463, 0.3448, 0.6123], ["Si", 0.2741, 0.7234, 0.515], ["O", 0.5216, 0.1262, 0.6239], ["O", 0.7325, 0.0886, 0.7886], ["Si", 0.5823, 0.6146, 0.9459], ["O", 0.4776, 0.9533, 0.8182], ["O", 0.7889, 0.5215, 0.6242], ["O", 0.1797, 0.7789, 0.4832], ["O", 0.5833, 0.3844, 0.5452], ["Si", 0.0709, 0.4361, 0.9032], ["O", 0.3838, 0.3639, 0.9741], ["Si", 0.4918, 0.8154, 0.4756], ["Si", 0.4806, 0.0842, 0.8392], ["Al", 0.8888, 0.4309, 0.5061], ["Si", 0.9132, 0.8954, 0.4971], ["O", 0.0292, 0.0873, 0.6481], ["Al", 0.4909, 0.6198, 0.8095], ["O", 0.2094, 0.984, 0.9243], ["O", 0.5242, 0.2104, 0.9466], ["O", 0.4401, 0.1972, 0.552], ["Al", 0.2954, 0.4072, 0.79], ["O", 0.7571, 0.7466, 0.5935], ["Al", 0.3199, 0.8828, 0.9363], ["O", 0.2768, 0.5868, 0.5041], ["O", 0.3504, 0.4039, 0.5456], ["O", 0.9759, 0.6485, 0.5828], ["O", 0.3649, 0.8822, 0.9863], ["O", 0.2137, 0.9041, 0.7061], ["O", 0.9428, 0.3714, 0.9018], ["O", 0.1395, 0.4337, 0.9451], ["O", 0.6391, 0.4591, 0.7474], ["Al", 0.6037, 0.8628, 0.9189], ["O", 0.909, 0.1083, 0.7176], ["O", 0.8131, 0.5914, 0.8424], ["O", 0.3135, 0.0726, 0.6656], ["Si", 0.6558, 0.9587, 0.6856], ["O", 0.5032, 0.1748, 0.7984], ["Si", 0.8708, 0.6025, 0.7991], ["Al", 0.0349, 0.7, 0.4763], ["Si", 0.8847, 0.2805, 0.934], ["O", 0.6621, 0.6374, 0.6986], ["O", 0.1753, 0.5297, 0.5823], ["Al", 0.0161, 0.0332, 0.6008], ["Al", 0.0502, 0.8019, 0.5773], ["O", 0.7702, 0.2122, 0.9187], ["O", 0.5841, 0.7573, 0.961], ["O", 0.0498, 0.569, 0.886], ["O", 0.6622, 0.115, 0.4622], ["Al", 0.1173, 0.708, 0.9025], ["O", 0.2671, 0.7515, 0.9145], ["Al", 0.0485, 0.196, 0.5022], ["Al", 0.7973, 0.5981, 0.6709], ["O", 0.2604, 0.396, 0.6734], ["O", 0.116, 0.3156, 0.6038], ["O", 0.2659, 0.2386, 0.9137], ["Si", 0.2518, 0.0484, 0.7083], ["Al", 0.651, 0.477, 0.5101], ["Al", 0.7973, 0.3749, 0.6448], ["O", 0.4077, 0.84, 0.4374], ["O", 0.8627, 0.733, 0.6633], ["O", 0.8643, 0.4763, 0.7739], ["O", 0.9955, 0.1517, 0.5624], ["O", 0.3201, 0.8503, 0.6344], ["O", 0.4496, 0.8695, 0.9061], ["Al", 0.7732, 0.1188, 0.739], ["O", 0.5202, 0.5138, 0.4823], ["Al", 0.1508, 0.1384, 0.9311], ["Si", 0.2236, 0.7987, 0.7429], ["O", 0.6689, 0.0921, 0.7006], ["Al", 0.1023, 0.7634, 0.8222], ["O", 0.2522, 0.9038, 0.8355], ["O", 0.9975, 0.1916, 0.9451], ["Al", 0.2321, 0.2238, 0.8598], ["Si", 0.9815, 0.2851, 0.5841], ["Si", 0.082, 0.5926, 0.6116], ["Al", 0.2189, 0.7813, 0.6658], ["Al", 0.1563, 0.965, 0.8726], ["O", 0.583, 0.5397, 0.9865], ["Al", 0.7075, 0.6382, 0.8745], ["O", 0.9807, 0.0171, 0.485], ["O", 0.5847, 0.5606, 0.8472], ["O", 0.781, 0.925, 0.5085], ["O", 0.1847, 0.5006, 0.7878], ["O", 0.1034, 0.6448, 0.4306], ["O", 0.2247, 0.7643, 0.5591], ["Al", 0.6618, 0.2166, 0.7993], ["Si", 0.0171, 0.1531, 0.6915], ["Al", 0.374, 0.4743, 0.4974], ["O", 0.3543, 0.3354, 0.7459], ["Si", 0.5657, 0.5579, 0.7245], ["O", 0.042, 0.5112, 0.6484], ["Al", 0.2775, 0.8901, 0.585], ["O", 0.952, 0.3923, 0.554], ["Si", 0.536, 0.2607, 0.644], ["O", 0.6573, 0.9944, 0.941], ["O", 0.6607, 0.7805, 0.8802], ["O", 0.9288, 0.2813, 0.4838], ["Al", 0.8183, 0.6113, 0.5799], ["O", 0.3548, 0.1161, 0.8564], ["O", 0.1339, 0.1442, 0.4584], ["O", 0.5894, 0.1073, 0.8687], ["O", 0.8631, 0.8462, 0.9716], ["O", 0.4072, 0.7768, 0.5139], ["O", 0.2723, 0.2651, 0.8091], ["O", 0.8139, 0.4508, 0.6955], ["O", 0.0755, 0.7062, 0.9534], ["O", 0.2321, 0.6952, 0.7092], ["O", 0.7016, 0.575, 0.9225], ["O", 0.3587, 0.392, 0.4527], ["O", 0.5482, 0.661, 0.7609], ["Al", 0.6889, 0.7434, 0.7424], ["O", 0.4319, 0.4714, 0.8096], ["O", 0.6212, 0.0543, 0.5541], ["O", 0.6902, 0.8793, 0.7245], ["Al", 0.4044, 0.2984, 0.9257], ["O", 0.746, 0.931, 0.6475], ["O", 0.527, 0.9203, 0.6704], ["Al", 0.1218, 0.5368, 0.8339], ["O", 0.9352, 0.8918, 0.604], ["O", 0.9152, 0.8016, 0.4584], ["Al", 0.4005, 0.7229, 0.8898], ["O", 0.4637, 0.2754, 0.6854], ["O", 0.1195, 0.1167, 0.8731], ["O", 0.9904, 0.8056, 0.5262], ["O", 0.7507, 0.4082, 0.4776], ["O", 0.6648, 0.3073, 0.6488], ["Al", 0.6386, 0.1358, 0.9183], ["O", 0.1344, 0.947, 0.5827], ["O", 0.0072, 0.6363, 0.809], ["O", 0.4609, 0.3697, 0.8823], ["O", 0.804, 0.6952, 0.77], ["O", 0.9716, 0.5473, 0.4808], ["Al", 0.116, 0.377, 0.6568], ["O", 0.4664, 0.6108, 0.9168]]}, "definitions": "The barrier for holes is the channel's valence edge less the insulator's, and that for electrons is the insulator's conduction edge less the channel's. By our own rule, the glass's valence edge passes over one filled level for every 20 anions, which in oxides usually puts it 0.2 to 0.7 eV under the highest, and with nitrogen can put it further. Its conduction edge passes over up to as many empty levels that are spread over fewer than ten atoms.", "run_times": ["r²SCAN and HSE06 on the channel's crystal in our DFT code (8 atoms): 85 s on 16 vCPUs (Intel Xeon).", "melt, quench and vibrations of the glass with PET-MAD, 6 runs (116 atoms): 2,317 to 2,415 s each on 4 vCPUs (AMD EPYC).", "r²SCAN relaxation of the glass in our DFT code, 6 runs (116 atoms): 118 to 211 s each on 16 vCPUs (AMD EPYC, Intel Xeon).", "levels of the glass in our DFT code, once with HSE06 and twice with dielectric-dependent PBE0, 6 runs (116 atoms): 167 to 314 s each on 16 vCPUs (AMD EPYC, Intel Xeon).", "melt and quench of the insulator on the channel with PET-MAD, 10 runs (254 atoms): 779 to 1,832 s each on 16 vCPUs (AMD EPYC, Intel Xeon).", "r²SCAN relaxation of the stack in our DFT code, 10 runs (254 atoms): 167 to 515 s each on 16 vCPUs (AMD EPYC, Intel Xeon)."]}